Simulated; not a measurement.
{"formula": "LaY3O6", "space_group": "C2", "property": "surface energy and band edges", "of": {"face": "(0 0 1)", "terminations": ["YO2, with YO at 0.21 Å beneath it as cut", "Y, with O at 0.09 Å beneath it as cut"]}, "method": {"name": "r²SCAN on a slab, with HSE06 for the band edges that are marked so", "program": "dft", "known_error": "In our tests on ten faces, ionisation energies were on average 0.4 eV off in HSE06 and 0.8 in r²SCAN, and up to 1.1 and 1.7 too low (MgO), and seven faces' affinities 0.3 and 0.4 eV off on average, and up to 0.9 and 1.2; the surface energy is untested."}, "notes": ["The band edges are the crystal's own, and leave out the face's states in the gap, which either side may hold.", "The cut breaks 9.7 Y–O (2.25 to 2.40 Å) and 4.8 La–O (2.37 to 2.45 Å) bonds per nm², for the two new faces together.", "The slab's two sides differ, so its energy and stress are their means, and any pair of numbers is in the order of the terminations.", "The slab is bare and stoichiometric. A learned potential (PET-OMat) chose its cut and starting positions, from which r²SCAN relaxed it, with its middle held. A reconstruction may have been missed.", "The remaining notes are on the crystal's structure and ground state.", "The gap in r²SCAN is typically 20 to 30% too narrow, by our tests."], "caution": "Some of these results are doubtful; see the notes after them.", "structure": {"cell": {"a": 15.293, "b": 10.789, "c": 10.785, "beta": 134.85}, "sites": [["La", "2a", 0, 0, 0], ["La", "2a", 0, 0.4939, 0], ["La", "4c", 0.03, 0.7764, 0.2831], ["Y", "2b", 0, 0.0609, 0.5], ["Y", "2b", 0, 0.5543, 0.5], ["Y", "4c", 0.0344, 0.2758, 0.7812], ["Y", "4c", 0.2415, 0.2789, 0.7386], ["Y", "4c", 0.2485, 0.5261, 0.9667], ["Y", "4c", 0.2487, 0.0262, 0.5339], ["Y", "4c", 0.2497, 0.2742, 0.249], ["O", "4c", 0.1056, 0.4049, 0.7045], ["O", "4c", 0.114, 0.1517, 0.0087], ["O", "4c", 0.1152, 0.1755, 0.4747], ["O", "4c", 0.1156, 0.9096, 0.5266], ["O", "4c", 0.1232, 0.3699, 0.2684], ["O", "4c", 0.1227, 0.6482, 0.2189], ["O", "4c", 0.123, 0.6698, 0.7568], ["O", "4c", 0.1317, 0.8761, 0.993], ["O", "4c", 0.1519, 0.1361, 0.7811], ["O", "4c", 0.1534, 0.6302, 0.5256], ["O", "4c", 0.1565, 0.4112, 0.0219], ["O", "4c", 0.1591, 0.9171, 0.2917]], "relaxed_in": "r²SCAN", "starting_structure": "a guess, made by putting other elements into another crystal's structure, and relaxing or resizing it with learned potentials", "slab": {"atoms": 120, "thickness_A": 22.9, "surface_cell": {"a": 9.36, "b": 9.36, "gamma": 109.6}}}, "values": {"mean_surface_energy_J_per_m2": 1.16, "ionisation_energy_eV": [4.96, 4.49], "electron_affinity_eV": [0.79, 0.32], "ionisation_energy_hse06_eV": [5.62, 5.15], "electron_affinity_hse06_eV": [0.43, -0.04], "filled_surface_states_above_valence_top_eV": 0.26, "empty_surface_states_below_conduction_bottom_eV": 0.68, "mean_tensile_surface_stress_averaged_over_directions_N_per_m": 0.6, "outer_atoms_move_out_from_slab_middle_A": [{"O": {"least": -0.14, "greatest": -0.02}, "Y": -0.27}, {"Y": -0.3}]}, "ground_state": {"method": "r²SCAN", "program": "dft", "energy_above_hull_meV_per_atom": 22, "magnetic_order": "none"}, "notes_on_the_results": {"notes": ["The lowest of the face's empty states lies only 1.00 eV under the lower of the two vacuum levels. If it's on that side, it may reach well outside the face.", "Another cut of this face gives 1.21 J/m², as the mean of its two sides."]}, "run_times": {"this_property": ["The learned potential PET-OMat, first guess at the structure, which DFT may not use (40 atoms): 14 s on 4 vCPUs (AMD EPYC).", "The learned potential PET-OMat, screening and relaxations of candidate slabs, 6 runs: from 52 s (at most 128 atoms, 1 face) to 12 min (at most 128 atoms, 12 faces) on 16 vCPUs (Intel Xeon), summing to 23 min.", "r²SCAN single point, 22 runs: from 18 s (40 atoms, 36 k-points) to 4.9 min (240 atoms, 4 k-points, cell with vacuum) on 16 vCPUs (AMD EPYC), summing to 32 min.", "r²SCAN relaxation in a fixed cell, 6 runs (4 k-points, cell with vacuum): from 39 s (80 atoms, 5 steps) to 95 s (120 atoms, 6 steps) on 16 vCPUs (AMD EPYC), summing to 6.7 min.", "r²SCAN single point with band energies, 3 runs (120 atoms, 9 k-points, bands at 14 k-points, cell with vacuum): 3.4 to 3.9 min each on 16 vCPUs (AMD EPYC), summing to 11 min.", "r²SCAN single point with band energies, 2 runs (40 atoms, bands at 1 k-point): 36 s (2×2×2 k-mesh) and 53 s (16 k-points) on 4 vCPUs (AMD EPYC).", "HSE06 single point with band energies (40 atoms, 2×2×2 k-mesh, bands at 1 k-point): 38 s on 16 vCPUs (AMD EPYC).", "HSE06 single point, 3 runs (80 atoms, 4 k-points, cell with vacuum): 41 to 60 min each on 32 vCPUs (AMD EPYC), summing to 2.5 h.", "Together these used 99 vCPU-hours.", "These runs were for 8 cuts of its faces together."]}}